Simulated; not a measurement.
{"formula": "WO3", "space_group": "Pbcm", "property": "pair of antisites", "of": {"defect": "O and W on each other's sites", "charge": 0}, "method": {"name": "r²SCAN supercell, relaxed in a fixed cell", "program": "dft", "known_error": "It wasn't checked against measurement; in seven tests a larger cell changed it by up to 0.34 eV, and may change it by more where the two atoms aren't neighbours or leave their sites."}, "notes": ["Those differ slightly, which adds to the error of any difference between the runs, and can by itself fail a check.", "Only the neutral defect was calculated, though in a crystal with a gap a charged one may cost less.", "An element's sites are numbered in the order in which the structure lists them.", "The values leave out spin–orbit coupling.", "The remaining notes are on the crystal's structure and ground state.", "A real form can lie above another if it is made at high pressure or temperature. DFT can also misrank two forms, as r²SCAN puts rutile above anatase, and hcp Co above bcc.", "The gap in r²SCAN is typically 20 to 30% too narrow, by our tests."], "caution": "The crystal's structure or ground state is in some doubt; see the notes after the results.", "values": {"energy_to_exchange_two_nearby_atoms_eV": null}, "structure": {"cell": {"a": 3.874, "b": 7.728, "c": 7.461}, "sites": [["W", "4d", 0.0495, 0.2182, 0.25], ["O", "4c", 0.9957, 0.25, 0], ["O", "4d", 0.005, 0.9905, 0.25], ["O", "4d", 0.4958, 0.7374, 0.25]], "relaxed_in": "r²SCAN", "starting_structure": "a calculated one from the Materials Project"}, "ground_state": {"method": "r²SCAN", "program": "dft", "energy_above_hull_meV_per_atom": 7, "magnetic_order": "none"}, "notes_on_the_results": {"notes": ["Its energy isn't settled. Of the 9 atoms over 5.0 Å away, it moves 1 by more than the 0.5 Å that is allowed. The largest such move is W's 0.62 Å, so the supercell may be too small for it, or the crystal unstable. In a supercell of 64 atoms that repeats every 10.7 Å, the calculation gave 10.35 eV for the exchange of O1–W (4.12 Å). The swap is set against the supercell relaxed without it, which lies 0.04 eV above the undistorted crystal. The cell's net moment changed by 1.46 μB. A lone swap's energy in this crystal may be very different, so nothing here counts as a value. A learned potential (PET-OMat) finds the crystal itself ready to distort, which may be its own error, so DFT started from the undistorted crystal. Other minima weren't looked for, and one may be lower.", "The remaining notes are on the crystal's structure and ground state.", "The crystal's relaxation began in space group P2_1/c with 16 atoms in the primitive cell, and ended within 0.03 Å of the higher symmetry of space group Pbcm.", "The crystal lies 7 meV per atom above another structure of this formula, a measured one (COD 2106293) in space group P-1."]}, "run_times": {"this_property": ["The learned potential PET-OMat, relaxations of a supercell with an antisite pair, 2 runs (64 atoms): 95 s (3 defect positions) and 1.8 min (6 defect positions) on 16 vCPUs (AMD EPYC).", "r²SCAN relaxation in a fixed cell, 17 runs (64 atoms, 8 k-points): from 38 s (9 steps) to 3.7 min (spin-polarised, 23 steps) on 16 vCPUs (AMD EPYC), summing to 37 min.", "r²SCAN single point, 18 runs (64 atoms): from 24 s (8 k-points, spin-polarised) to 60 s (16 k-points, spin-polarised) on 16 vCPUs (AMD EPYC), summing to 11 min.", "r²SCAN single point, 2 runs (16 atoms): 7 s (32 k-points) and 12 s (64 k-points) on 4 vCPUs (AMD EPYC).", "r²SCAN single point, 2 runs (64 atoms, 8 k-points, spin-polarised): 95 s to 2.0 min each on 16 vCPUs (AMD EPYC).", "Together these used 15 vCPU-hours.", "Its runs, timed or not, include those on the perfect crystal."]}}